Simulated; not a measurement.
{"formula": "Sc5Au4Sn", "space_group": "P4/mmm", "property": "Mössbauer parameters", "of": {"nucleus": "119Sn"}, "method": {"name": "r²SCAN", "program": "dft", "known_error": "In our tests its isomer shifts missed 27 measured ones by 0.12 mm/s on average, and its splittings were typically a quarter off, and too large for tin(II)."}, "notes": ["The parameters are for atoms at rest. Velocities are for the γ ray of 23.87 keV. The splitting has the sign of eQVzz, for the excited level's tabulated quadrupole moment Q of −132 mb (Stone, IAEA, INDC(NDS)-0833, 2021).", "The hyperfine field rests on the calculated magnetic order, leaves out its orbital and dipolar parts, and isn't given as a value. At Sb in Pd₂MnSb it was 15% too large (Phys. Rev. C 13, OSTI 7362589).", "The isomer shift is against CaSnO₃ or SnO₂, from the density at the nucleus by a straight line that is fitted to the measured shifts of 27 sites. How well it ranks similar crystals hasn't been tested.", "Spin–orbit coupling is left out, which can move the gradients at and beside Au and Sn. In our tests it moved some heavy elements' by next to nothing, and Bi's in Bi₂Se₃ by over half.", "The gradients are those of the magnetic state, whose order, uneven filling of the orbitals or slight distortion can give a site a gradient or an asymmetry that the structure's symmetry forbids."], "caution": "The crystal's structure or ground state is in some doubt; see the notes after the results.", "structure": {"cell": {"a": 3.376, "c": 17.609}, "sites": [["Sc", "1a", 0, 0, 0], ["Sc", "2g", 0, 0, 0.1923], ["Sc", "2g", 0, 0, 0.3856], ["Au", "2h", 0.5, 0.5, 0.0962], ["Au", "2h", 0.5, 0.5, 0.2867], ["Sn", "1d", 0.5, 0.5, 0.5]], "relaxed_in": "r²SCAN", "starting_structure": "a calculated one from the Alexandria database"}, "values": {"sites": {"Sn": {"isomer_shift_mm_per_s": 2.01, "quadrupole_splitting_mm_per_s": 1.18, "Vzz_1e21_V_per_m2": -14.2, "asymmetry": 0, "Vzz_axis": "along c", "contact_hyperfine_field_T": null}}}, "ground_state": {"method": "r²SCAN", "program": "dft", "energy_above_hull_meV_per_atom": 51, "magnetic_order": "ferromagnetic", "kind_of_order_is_decided_in_this_method": false}, "notes_on_the_results": {"notes": ["At Sn the calculation gives a contact hyperfine field of −3.3 T, counted as positive along the crystal's net spin moment.", "By Löwdin's projections, Sn's valence shell holds 1.49 s and 3.19 p electrons, of which the p orbital along the axis of Vzz holds 1.22 electrons, and the two across it 0.98 each on average. These counts move charge from anions to cations, so they compare only between sites with like neighbours, and to about 0.03 electron. In our tests such counts followed large changes of a gradient, but not always those of about 10%. In a few test crystals an s electron was worth about +3.6 mm/s of shift, and a p electron −0.4.", "The remaining notes are on the crystal's structure and ground state.", "The magnetic order is undecided, since the lowest states are too close to rank with confidence. DFT often gives a metal weak moments that the real one lacks, so this one's may not be real."]}, "run_times": {"this_property": ["r²SCAN single point with electric field gradients, 2 runs (10 atoms, spin-polarised): 49 s (1,014 k-points) and 72 s (1,944 k-points) on 16 vCPUs (AMD EPYC).", "r²SCAN single point (10 atoms, 484 k-points, spin-polarised): 33 s on 16 vCPUs (AMD EPYC).", "Together these used 41 vCPU-minutes."]}}